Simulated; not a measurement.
{"formula": "Bi2Cu2O2TeSe", "space_group": "P4mm", "property": "Seebeck coefficient against doping and temperature", "of": {"carriers": "holes"}, "method": {"name": "Boltzmann equation at a constant relaxation time, on HSE06's bands with spin–orbit coupling, as our own script fitted them to its levels and r²SCAN's", "program": "The DFT code and BoltzTraP2 26.3.1", "known_error": "In our tests on five undoped semimetals at 300 K, it had the wrong sign in two, and missed the measured coefficients by 8 to 79 μV/K, while it gave another, Fe₂VAl, a false gap of about 1 eV. In later tests with the DFT code on ScAs and WSi₂, whose bands overlap by over 1 eV, it had the right signs, and missed their small coefficients by up to 7 μV/K. In our tests on 16 doped crystals with gaps under 1 eV in r²SCAN, it missed 66 measured coefficients by 20 μV/K in the median, and nine in ten by under 70. Our checks add no k-points between the lines that a note describes, so a value can occasionally be off by several times what they show, above all where many bands cross near an edge, as in a supercell."}, "notes": ["The undoped values hang on the gap, and the coefficient above all on the assumption that electrons and holes have the same relaxation time.", "Each mass is that of one parabolic band with as many holes and the same conductivity or Seebeck coefficient. Those are of the holes alone, and count the undoped crystal's own among them.", "While one sign of carrier conducts, the coefficient depends on how the relaxation time changes with energy, and not on its length. The second set of values has scattering in proportion to the density of states, which in doped crystals missed measurements by more, nearly always falling short, and sometimes had the wrong sign.", "The highest power factor is sought among the dopings of 10¹⁷ to 10²¹ per cm³ that give the coefficient the carriers' own sign, and leave the Fermi level within 0.5 eV of the gap.", "Doping only moves the Fermi level in the static crystal's bands, which is crude at 10²¹ per cm³. Phonon drag and polarons are left out, and whether the crystal can be so doped or so heated isn't calculated.", "The remaining notes are on the crystal's structure and ground state.", "r²SCAN puts Cu's and Ag's filled d levels too high, so such a compound's gap is typically 0.6 to 1.1 eV too narrow, and can close.", "With spin–orbit coupling a gap in r²SCAN is usually too narrow, so it needn't be nearer the real one than the gap without."], "caution": "Some of these results are doubtful; see the notes after them.", "values": {"net_doping_per_cm3": [1e+18, 1e+19, 1e+20, 1e+21], "seebeck_coefficient_microvolt_per_K": {"300 K": [545, 420, 222, 54], "600 K": [11, 226, 280, 99], "900 K": [-14, 33, 248, 128]}, "seebeck_coefficient_with_scattering_by_density_of_states_microvolt_per_K": {"300 K": [null, null, 209, 28], "600 K": [null, null, null, 68], "900 K": [null, null, null, 93]}, "seebeck_coefficient_by_axis_microvolt_per_K": {"a": {"300 K": [549, 419, 221, 53], "600 K": [13, 228, 278, 97], "900 K": [-9, 37, 248, 127]}, "c": {"300 K": [null, 475, 280, 83], "600 K": [null, null, 324, 127], "900 K": [-119, -66, 242, 146]}}, "conductivity_over_relaxation_time_1e18_per_ohm_m_s": {"300 K": [0.069, 0.63, 6.2, 51], "600 K": [0.87, 0.97, 5.5, 45], "900 K": [3.2, 3.2, 5.5, 40]}, "conductivity_over_relaxation_time_by_axis_1e18_per_ohm_m_s": {"a": {"300 K": [0.1, 0.93, 9.1, 73], "600 K": [1.3, 1.4, 8.0, 65], "900 K": [4.7, 4.6, 7.9, 57]}, "c": {"300 K": [null, 0.032, 0.35, 5.6], "600 K": [null, 0.099, 0.46, 5.2], "900 K": [0.41, 0.39, 0.57, 4.8]}}, "undoped_seebeck_coefficient_microvolt_per_K": {"300 K": null, "600 K": -16, "900 K": -19}, "undoped_seebeck_coefficient_with_scattering_by_density_of_states_microvolt_per_K": {"300 K": null, "600 K": null, "900 K": null}, "undoped_seebeck_coefficient_by_axis_microvolt_per_K": {"a": {"300 K": null, "600 K": -14, "900 K": -14}, "c": {"300 K": null, "600 K": null, "900 K": -124}}, "undoped_conductivity_over_relaxation_time_1e18_per_ohm_m_s": {"300 K": null, "600 K": 0.89, "900 K": 3.2}, "undoped_conductivity_over_relaxation_time_by_axis_1e18_per_ohm_m_s": {"a": {"300 K": null, "600 K": 1.3, "900 K": 4.7}, "c": {"300 K": null, "600 K": null, "900 K": 0.41}}, "undoped_carriers_of_each_sign_per_cm3": {"300 K": 1.7e+17, "600 K": 5.6e+18, "900 K": 2.4e+19}, "fermi_level_below_the_valence_band_top_eV": {"300 K": [-0.13, -0.07, 0.0, 0.13], "600 K": [-0.21, -0.17, -0.06, 0.11], "900 K": [-0.25, -0.24, -0.13, 0.09]}, "conductivity_mass_in_electron_masses": {"300 K": [0.45, 0.45, 0.45, 0.56], "600 K": [0.51, 0.51, 0.52, 0.62], "900 K": [0.6, 0.6, 0.61, 0.71]}, "seebeck_mass_in_electron_masses": {"300 K": [2.6, 2.6, 2.5, 1.8], "600 K": [2.1, 2.1, 2.1, 1.8], "900 K": [1.9, 1.9, 1.9, 1.6]}, "highest_power_factor_over_relaxation_time_1e10_W_per_m_K2_s": {"300 K": 33, "600 K": 58, "900 K": 73}, "doping_at_that_power_factor_per_cm3": {"300 K": 2e+20, "600 K": 4e+20, "900 K": 6e+20}, "seebeck_coefficient_at_that_power_factor_microvolt_per_K": {"300 K": 174, "600 K": 175, "900 K": 173}, "gap_of_these_bands_eV": 0.24}, "structure": {"cell": {"a": 3.973, "c": 9.343}, "sites": [["Bi", "1a", 0, 0, 0], ["Bi", "1b", 0.5, 0.5, 0.2642], ["Cu", "2c", 0.5, 0, 0.6536], ["O", "2c", 0.5, 0, 0.1286], ["Te", "1a", 0, 0, 0.4628], ["Se", "1b", 0.5, 0.5, 0.8128]], "relaxed_in": "r²SCAN", "starting_structure": "a calculated one from the Open Quantum Materials Database"}, "ground_state": {"method": "r²SCAN", "program": "dft", "energy_above_hull_meV_per_atom": 24, "magnetic_order": "none"}, "notes_on_the_results": {"notes": ["The bands are r²SCAN's, corrected by a fit to HSE06's own levels at 40 k-points. Near the edges the fit misses a point that is left out of it by about 4 meV, on average.", "The bands have a gap of 0.24 eV.", "Within 0.3 eV of their top, the valence bands have maxima at X (2 valleys) and at Z (one valley, 0.03 eV lower). Valleys with a barrier of under 15 meV between them count as one. Where two bands cross, the interpolation can make the crossing look like a valley.", "The sums count the calculated bands' states within 1.2 eV of the band edges, with BoltzTraP2's limit on the Fermi function's argument (fd._FD_XMAX) set to 60. For the second set, our script finds the mean squared velocity at each energy in bins of 0.005 meV, on up to eight randomly shifted k-meshes.", "BoltzTraP2 interpolated the bands from 1,543 k-points that symmetry leaves distinct, and misses further points near the edges by about 1 meV. The crystal's lattice planes lie up to 9.3 Å apart, so each k-point near a band edge was put on a line of 16 across the zone, at right angles to those planes. As a check, the sums were repeated with lines of half as many, and with a Fourier series that is smoother from one line to the next, and on a coarser mesh of the interpolated bands, each time with other random shifts. That changes the given tables of Seebeck coefficients and conductivities by 5% or less, with a coefficient's size taken as at least 86 μV/K and at most 500. Any that it changes by over 5%, or doesn't give, is null, as is an axis's coefficient wherever its conductivity is. So is any mass or power factor that rests on one, or itself changes by over 10%, or whose best doping isn't settled.", "The undoped crystal's own electrons and holes change the coefficient by 10 μV/K or more up to 10¹⁸ per cm³ at 300 K, up to 10¹⁹ at 600 K and up to 10²⁰ at 900 K, and the second set's often at heavier doping and lower temperature too. Those values, of which some even have their sign reversed, hang on the gap, and on giving electrons and holes the same relaxation time.", "The values without an axis are for grains of all orientations side by side. It can conduct under 5% as well along c as it does at best, so the coefficient there is of little use, and a few carriers of the other sign can set it."]}, "run_times": {"this_property": ["r²SCAN+SOC single point with band energies, 9 runs (8 atoms, 128 k-points): from 11 s (bands at 20 k-points) to 32 s (bands at 69 k-points) on 16 vCPUs (AMD EPYC), summing to 3.7 min.", "r²SCAN+SOC single point with band energies (8 atoms, 128 k-points, bands at 10 k-points): 31 s on 4 vCPUs (AMD EPYC).", "Gaussian-process model of a hybrid's correction to the bands, 3 runs: 2 to 4 s each on 4 vCPUs (AMD EPYC), summing to 8 s.", "HSE06+SOC single point with band energies, 2 runs (8 atoms, 36 k-points, light settings): 84 s (bands at 18 k-points) and 86 s (bands at 12 k-points) on 16 vCPUs (AMD EPYC).", "r²SCAN+SOC single point with band energies, 7 runs (8 atoms, 128 k-points, bands at 131 k-points): 46 s to 4.4 min each on 16 vCPUs (Intel Xeon), summing to 9.6 min.", "BoltzTraP2, band interpolation and Boltzmann transport, 4 runs (8 atoms, 10 bands): from 32 s to 72 s (both of those: 1,543 irreducible k-points) on 4 vCPUs (AMD EPYC), summing to 3.5 min.", "BoltzTraP2, band interpolation and search for valleys (8 atoms, 10 bands, 632 irreducible k-points): 23 s on 4 vCPUs (AMD EPYC).", "Together these used 4.6 vCPU-hours."]}}